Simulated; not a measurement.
{"formula": "Hf4C3N", "space_group": "Pm-3m", "property": "phonon-limited electrical resistivity", "method": {"name": "Harmonic phonons and their coupling to the electrons by linear response in r²SCAN, without spin–orbit coupling, and then the Boltzmann equation, whose result our own script scales to the converged plasma energy", "program": "dft", "known_error": "In our tests it gave 0.35 to 1.6 times the measured resistivities of 37 compounds, and typically 0.85 times."}, "notes": ["The mesh of phonons stands for a supercell 14 Å wide. The electrons' smearing of 0.4 eV, with which the phonons were calculated, can hide a weak charge-density wave. For the sums over the Fermi surface, the phonons and their coupling were interpolated onto a much denser mesh.", "The wire is a square one along an edge of the cubic cell, whose walls scatter every electron diffusely. Wires in other directions may differ: in our two tests on cubic metals, they gave up to 7% more in NiAl, and about twice as much in ReO₃.", "In our tests on 20 superconductors, λ in r²SCAN was typically 1.5 times the value inferred from experiment."], "caution": "Some of these results are doubtful; see the notes after them.", "values": {"resistivity_300K_microohm_cm": 14, "resistivity_rise_300K_percent_per_K": 0.48, "resistivity_77K_microohm_cm": 1.3, "resistivity_of_8nm_wire_along_best_of_three_axes_300K_microohm_cm": 27, "current_weighted_mean_free_path_300K_nm": 12, "drude_lifetime_300K_fs": 14, "electronic_thermal_conductivity_by_wiedemann_franz_300K_W_per_m_K": 52, "plasma_energy_eV": 5.0, "root_mean_square_fermi_speed_1e6_m_per_s": 0.86, "states_of_both_spins_at_fermi_level_per_eV_per_atom": 0.16, "electron_phonon_coupling_lambda": 0.34, "transport_electron_phonon_coupling": 0.4, "phonon_energy_below_which_half_of_the_transport_coupling_lies_meV": 56, "phonon_energy_below_which_half_of_the_resistivity_at_77K_lies_meV": 17}, "structure": {"cell": {"a": 4.612}, "sites": [["Hf", "1a", 0, 0, 0], ["Hf", "3c", 0, 0.5, 0.5], ["C", "3d", 0.5, 0, 0], ["N", "1b", 0.5, 0.5, 0.5]], "relaxed_in": "r²SCAN", "starting_structure": "a calculated one from the Alexandria database"}, "ground_state": {"method": "r²SCAN", "program": "dft", "energy_above_hull_meV_per_atom": 2, "magnetic_order": "none"}, "notes_on_the_results": {"notes": ["In μΩ cm, the resistivity is 1207 times the transport coupling, λ_tr, over the square of the plasma energy in eV, times 0.77 for how fully 300 K excites the phonons, and times 0.95 for the rest: the current favours the states that scatter least, and the bands change within kT of the Fermi level. The rise with temperature and the value at 77 K are by Ziman's formula, which at 77 K lay 10 to 80% above the full Boltzmann equation in our tests.", "The mean free path isn't scaled to the converged plasma energy, and its convergence with the mesh for the Fermi surface wasn't checked. With an eighth of the points on the mesh for the Fermi surface, the resistivity comes out within 1%, and the wire's differs by under 1%. The full mesh's density of states is within 3% of the converged one. The phonons' own mesh wasn't refined. The phonons were calculated directly at none of the wavevectors that would double the primitive cell, so an instability there could be missed."]}, "run_times": {"this_property": ["r²SCAN single point, 2 runs (8 atoms): 5 s (5×5×5 k-mesh) and 18 s (11×11×11 k-mesh) on 4 vCPUs (Intel Xeon).", "r²SCAN relaxation (8 atoms, 500 k-points, 2 steps): 5 s on 4 vCPUs (Intel Xeon Platinum 8375C).", "r²SCAN DFPT electron–phonon coupling with its ground state, Boltzmann resistivity and Eliashberg equations (8 atoms, 6×6×6 k-mesh, 3×3×3 q-mesh, 18×18×18 fine k- and q-mesh): 6.0 min on 16 vCPUs (AMD EPYC).", "Together these used 98 vCPU-minutes."]}}